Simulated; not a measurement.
{"formula": "Ti5Ru", "space_group": "P4/mmm", "property": "magnetic moments under pressure", "method": {"name": "r²SCAN, from cells of slightly less and more volume with the shape and atoms relaxed, at 0 K", "program": "dft", "known_error": "In our tests of r²SCAN on three strongly magnetic metals, the net moment's fall with pressure was within 12% of the measured one in two of them, but three times too small in YFe₂, and in 29 crystals whose d ln m/d ln V was 1 or more, another meta-GGA found no magnetic order in half, and typically differed by a factor of two in the rest."}, "notes": ["The remaining notes are on the crystal's structure and ground state.", "r²SCAN can give a metal moments that are too large, or that the real one lacks, and can choose the wrong order."], "values": {"log_moment_slope_with_log_volume": 2.09, "hydrostatic_bulk_modulus_GPa": 130}, "structure": {"cell": {"a": 3.055, "c": 10.534}, "sites": [["Ti", "1a", 0, 0, 0], ["Ti", "2g", 0, 0, 0.356], ["Ti", "2h", 0.5, 0.5, 0.1818], ["Ru", "1d", 0.5, 0.5, 0.5]], "relaxed_in": "r²SCAN", "starting_structure": "a calculated one from the Alexandria database"}, "ground_state": {"method": "r²SCAN", "program": "dft", "energy_above_hull_meV_per_atom": 56, "magnetic_order": "antiferromagnetic"}, "notes_on_the_results": {"notes": ["With 2% less and more volume (steps of 0.02 in ln V), and the shape and atoms relaxed, in the same magnetic order, the pressure changes by +2.70 and −2.50 GPa, which is a bulk modulus of 130 GPa. Each 1% of volume changes a by 0.25% and c by 0.51%.", "The integral of the spin density's size, which is 0.29 μB per atom, changes by −4.18% when squeezed and by +4.17% when stretched, so d ln m/d ln V is 2.09."]}, "run_times": {"this_property": ["r²SCAN relaxation in a fixed cell, 5 runs (12 atoms, 432 k-points, spin-polarised): from 14 s (2 steps) to 28 s (3 steps) on 16 vCPUs, summing to 1.7 min."]}}